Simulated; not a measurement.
{"property": "XPS core-level shifts at a defect", "host": "bixbyite In₂O₃", "formula": "In2O3", "space_group": "Ia-3", "defect": "C on a site of O next to Mo on a site of In", "symbol": "C_O–Mo_In(+1)", "charge": 1, "series": ["Core-level shifts of Mo in bixbyite In₂O₃", "Core-level shifts of the host's atoms around a guest on a site of O next to Mo on a site of In in bixbyite In₂O₃"], "method": "Every value is calculated by DFT, and not measured, in the plane-wave PAW program VASP 6.6.1. The cell has 160 sites, on a lattice from r²SCAN in our DFT code, with one mean-value k-point, a cutoff of 410 eV and the PAW files C, In_d, Mo_sv and O. The start is the lowest state of this charge in an earlier search of many sites, shapes and spins, in r²SCAN and HSE06. Its relaxation is in the meta-GGA r²SCAN, as a closed shell. That state's bonds, charges and core levels are used to choose at most three atoms, within 5.5 Å of the defect. On that structure, r²SCAN, the screened hybrid HSE06 and the GGA PBEsol give each one's binding energy as the difference of two total energies (ΔSCF), without and with a whole core hole. Its electron leaves the cell, the valence electrons relax, and the atoms and the other core electrons are held. The hole has no spin, and there is no spin–orbit coupling. Such an energy holds a constant of the PAW file, so only its shift is given, from a reference in the same supercell. Our own code aligns each cell with the perfect one by its far atoms' core levels, and takes out the potential of a charged defect's images, as Kumagai and Oba's point charges (Phys. Rev. B 89, 195205) in the crystal's calculated static permittivity. Bader charges are from critic2, with the smooth valence density summed in the whole density's basins, so they can differ from all-electron ones. The warm-ups start from neutral atoms' density, which in a charged cell draws a harmless warning from VASP's mixer (BRMIX).", "definitions": "A positive shift is to a higher binding energy. It's that between two peaks of one sample, with one Fermi level, in the limit of few defects. A defect that moves the Fermi level also moves all the peaks together, which isn't counted. A charged defect's own potential is counted, with no screening by free carriers or by a nearby defect of the other sign. The initial-state part is from the Kohn–Sham core level in the ground state, and the screening part is the rest, which is negative where the electrons screen the hole better than at the reference. The final state is the one that an SCF with a closed shell reached, and there are no satellites, widths or intensities. Few atoms lie beside a dilute defect, so a shift doesn't show that its peak could be seen. A small v is a vacancy.", "lab_check": "This method missed its lab check, whose mark was a mean miss of 25%. On 36 shifts of a host's atom with one or two known bonds changed, r²SCAN's mean miss was 0.63 eV, or 56% of the measured shifts' mean size (59% in HSE06 and 52% in PBEsol). Of the 34 that were measured at 0.3 eV or more, it gave 33 the right sign and 1 almost no shift, but it gave the smaller shift of Si–H in silicon the wrong sign. All are lines of O, C, Si, Ge or As, so no metal's line was checked, and none was measured at a lone defect in a bulk crystal. They are of the same bond at a surface, at an interface or in a film, where its strain, screening and charge differ. Our shift was too large in 13 of the 14 where our defect was charged (mostly O–H), and too small in 15 of the 22 where it was neutral. On 6 shifts between two forms of a guest, mostly in heavily doped or implanted samples, r²SCAN's mean miss was 2.55 eV (89%), with every sign right. Most of that miss is from two shifts in SiO₂ between forms of opposite charge, which it made about 2.5 times too large.", "known_error": "In our tests in r²SCAN, a cell about twice as large moved 35 shifts at 16 charged defects by a mean 0.02 eV (1.5% of their mean size) and at most 0.08, and 12 shifts at 6 neutral ones by a mean 0.04 eV (6%) and at most 0.15, at a deep defect in silicon. A cutoff of 600 eV with harder PAW files for the light elements moved 20 shifts by a mean 0.01 eV (0.7%). Like atoms' core levels in the perfect cells differ by up to 0.04 eV, and mostly by under 0.01, so a shift of under 0.1 eV means little. Searching 61 defects again, with three times the random moves, found a lower state at 7 of their 183 stable charges (4%).", "notes": ["In our test on one pair of gas molecules, the frozen core of this PAW file for Mo made the Mo 3d shift 7% larger than all-electron ΔSCF's in PySCF."], "lines": [{"line": "C 1s", "atom": "C1", "which": "the defect's own C", "neighbours_in_r²SCAN": "1 Mo at 1.78 Å and 3 In at 2.30 to 2.42 Å", "Bader_charge_in_r²SCAN_e": -1.16, "against": "the line of C_O(+2) in the same crystal", "no_value": {"r²SCAN": "Its reference gave no value. With the core hole, the electrons didn't pass our tests of convergence."}}, {"line": "Mo 3d", "atom": "Mo2", "which": "the defect's own Mo", "neighbours_in_r²SCAN": "1 C at 1.78 Å and 5 O at 1.95 to 2.43 Å", "Bader_charge_in_r²SCAN_e": 2.26, "against": "the line of Mo_In(+3) in the same crystal", "note": "With the hole in the reference the lowest empty level lies only 0.15 eV in r²SCAN and 0.17 eV in PBEsol above the highest filled one, at this k-point, and the far atoms feel only part of the charge that they do of a hole in the perfect crystal (71% in r²SCAN and 72% in PBEsol). So some charge may have fallen towards that hole, or another final state may lie close by, and this shift is less sure.", "shift_eV": {"r²SCAN": -2.76, "HSE06": -3.18, "PBEsol": -2.51}, "agreement_between_methods": "The three methods agree on the sign. They span 0.67 eV, or 24% of their mean size.", "parts_in_r²SCAN_eV": {"initial_state": -2.8, "screening": 0.04}, "alignment_and_images_included_in_r²SCAN_eV": -0.57, "reference_sites_in_r²SCAN": [{"neighbours": "6 O at 1.85 to 2.17 Å", "Bader_charge_e": 2.78}]}, {"line": "O 1s", "atom": "O3", "which": "the O whose bonds the defect changes most, or one of several such, which is on or near a site of its own, 2.0 Å from the nearest part of the defect", "neighbours_in_r²SCAN": "1 Mo at 1.95 Å and 3 In at 2.26 to 2.38 Å", "Bader_charge_in_r²SCAN_e": -1.21, "against": "the line of O in the perfect crystal", "shift_eV": {"r²SCAN": 0.77, "HSE06": 0.78, "PBEsol": 0.74}, "agreement_between_methods": "The three methods agree on the sign. They span 0.04 eV, or 5% of their mean size.", "parts_in_r²SCAN_eV": {"initial_state": 1.01, "screening": -0.24}, "alignment_and_images_included_in_r²SCAN_eV": 0.27, "reference_sites_in_r²SCAN": [{"neighbours": "4 In at 2.13 to 2.23 Å", "Bader_charge_e": -1.29}]}], "structure_in_r²SCAN": {"shape": "One C lies on a 4-fold site of O, with 1 Mo at 1.78 Å, 3 In at 2.30 to 2.42 Å and 4 O at 2.69 to 2.94 Å. One Mo lies on a 6-fold site of In, with 1 C at 1.78 Å and 5 O at 1.95 to 2.43 Å. Those two atoms are 1.78 Å apart. The site of In that holds Mo is of kind 2 of 2, which has 6 O at 2.13 to 2.23 Å in the perfect crystal.", "largest_force_eV_per_Å": 0.04, "nearest_and_most_shifted_atoms": {"columns": "atom, x, y and z (Å from the defect's middle), Bader charge (e), and initial-state shift (eV; C 1s, In 3d, Mo 3d and O 1s) from its own site in the perfect crystal, or for one of the defect's own atoms from its reference", "rows": ["C1 0.396 0.428 0.671 -1.16 -4.87", "Mo2 -0.396 -0.428 -0.671 +2.26 -2.80", "O3 -1.636 0.895 -1.396 -1.21 +1.01", "O4 -1.388 -1.583 0.586 -1.22 +0.87", "O5 0.769 -1.863 -1.383 -1.22 +0.91", "O6 0.946 0.685 -2.075 -1.28 +0.40", "In7 2.094 -0.167 2.109 +1.86 +0.29", "In8 -0.450 2.037 2.093 +1.86 +0.38", "In9 1.754 2.055 -0.490 +1.88 +0.50", "O10 -1.917 -1.733 -2.053 -1.29 +0.04", "O11 3.260 1.083 0.650 -1.27 +0.35", "O12 0.888 1.071 3.548 -1.28 +0.19", "O13 0.977 3.366 1.097 -1.28 +0.33", "O14 0.962 -1.714 3.061 -1.28 +0.27", "O15 -1.886 0.687 3.061 -1.28 +0.28", "O16 -1.795 3.020 0.645 -1.28 +0.31", "In17 -0.420 2.042 -3.035 +1.93 +0.48", "In18 2.430 -3.005 -0.421 +1.93 +0.44", "In19 -3.320 2.039 -0.426 +1.93 +0.48", "O20 -4.468 0.618 -1.644 -1.27 +0.46"]}, "references": {"C_O(+2)": "One C lies between the sites, with 2 O at 1.28 to 1.31 Å and 2 In at 2.21 to 2.59 Å. A 4-fold site of O is empty, 2.30 Å from the C. Of the host's other atoms, these have drawn apart: In–O from 2.23 to 3.11 Å and O–In from 2.18 to 2.90 Å.", "Mo_In(+3)": "One Mo lies on a 6-fold site of In, with 6 O at 1.85 to 2.17 Å. The site of In that holds Mo is of kind 2 of 2, which has 6 O at 2.13 to 2.23 Å in the perfect crystal."}, "primitive_cell_Å": ["5.0785 5.0785 5.0785", "5.0785 -5.0785 -5.0785", "-5.0785 5.0785 -5.0785"], "supercell_matrix": [[-1, 1, 0], [-1, -1, -2], [-1, -2, -1]], "nearest_image_Å": 14.4}, "run_times": ["r²SCAN relaxation in VASP, with core levels and a triplet's single point, 3 runs (160 atoms): 1,248 to 2,293 s each on 16 vCPUs (AMD EPYC).", "r²SCAN relaxation of the perfect cell in VASP, with core levels and Bader charges (160 atoms): 545 s on 16 vCPUs (AMD EPYC).", "r²SCAN single point in VASP, and its Bader charges in critic2, 4 runs (160 atoms): 526 to 965 s each on 16 vCPUs (AMD EPYC, Intel Xeon).", "r²SCAN single points without a core hole and with each, in VASP, from a semilocal warm-up, 4 runs (160 atoms): 1,409 to 5,791 s each on 16 vCPUs (AMD EPYC, Intel Xeon).", "r²SCAN single points without a core hole and with each, in VASP, from a semilocal warm-up (160 atoms): 2,080 s on 32 vCPUs (Intel Xeon).", "HSE06 single point without a core hole, in VASP, from a semilocal warm-up, 3 runs (160 atoms): 1,614 to 2,569 s each on 16 vCPUs (AMD EPYC, Intel Xeon).", "HSE06 single point with a core hole, in VASP, from a semilocal warm-up, 4 runs (160 atoms): 1,609 to 2,764 s each on 16 vCPUs (AMD EPYC, Intel Xeon).", "PBEsol single points without a core hole and with each, in VASP, from a semilocal warm-up, 3 runs (160 atoms): 446 to 831 s each on 16 vCPUs (AMD EPYC).", "PBEsol single point without a core hole, in VASP, from a semilocal warm-up (160 atoms): 215 s on 16 vCPUs (AMD EPYC)."]}